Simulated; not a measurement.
{"formula": "Ca4Pd7Au6", "space_group": "Im-3m", "property": "Bader charges", "method": {"name": "r²SCAN, with Bader's analysis of the density", "program": "our DFT code", "known_error": "In our tests on over 100 crystals, our DFT code's and VASP's mean charges of an element differed by 0.01 e in the median, and by about 0.3 e at most, in perchlorates, where our DFT code's match a calculation with all the electrons."}, "notes": ["Sites are numbered by element in the order of the structure's list, and are given only where an element's atoms differ by 0.05 e or more.", "A Bader charge is not an oxidation state: in a salt it's usually smaller, and in an alloy it also counts how the atoms share the space.", "Our own script averages the atoms' charges, and gives any maximum of the density on a bond between two like atoms of a non-metal or metalloid to those atoms.", "Electrons between the atoms, as in an electride, count as an atom's unless the density has a maximum there.", "The values leave out spin–orbit coupling."], "structure": {"cell": {"a": 8.648}, "sites": [["Ca", "8c", 0.25, 0.25, 0.25], ["Pd", "2a", 0, 0, 0], ["Pd", "12d", 0.25, 0, 0.5], ["Au", "12e", 0.304, 0, 0]], "relaxed_in": "r²SCAN", "starting_structure": "a calculated one from the Alexandria database"}, "values": {"mean_charges_e": {"Ca": 1.43, "Pd": -0.31, "Au": -0.59}, "charges_of_unlike_sites_e": {"Pd1": -0.13, "Pd2": -0.35}, "mean_basin_volumes_Å3": {"Ca": 12.7, "Pd": 19.1, "Au": 23.2}}, "ground_state": {"method": "r²SCAN", "program": "our DFT code", "energy_above_hull_meV_per_atom": 40, "magnetic_order": "none"}, "run_times": {"this_property": ["Our DFT code, r²SCAN single point with Bader charges (17 atoms, 7×7×7 k-mesh): 33 s on 4 vCPUs (Intel Xeon)."]}}